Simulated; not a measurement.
{"formula": "Co2MnSi", "space_group": "Fm-3m", "property": "relaxed structure and ground state", "method": {"name": "r²SCANh", "program": "dft", "in_general": "The crystal is relaxed with density functional theory in a plane-wave PAW code, using r²SCANh, a hybrid of r²SCAN with a tenth of exact exchange, with spin. DFT starts from a learned potential's guess (PET-MAD or PET-OMat) where that lies near the starting structure, and from the starting structure too where the guess goes far. A few collinear magnetic orders are tried wherever a moment survives, and the relaxation keeps the starting symmetry unless such an order lowers it. All this is at 0 K, for perfectly ordered crystals, without zero-point energy, spin–orbit coupling, a Hubbard U or long-range dispersion forces. Here r²SCAN relaxes each crystal first and searches its magnetic orders. r²SCANh then relaxes it again on a coarser k-mesh, and its energy is corrected to the usual mesh by the change that r²SCAN shows between the two. That leaves an error of about 2 meV per atom in an insulator, and up to 20 in a metal. Where both functionals give a crystal no moments and a gap of over 0.15 eV, and r²SCAN shows that the coarser mesh displaces its structure, that is corrected in the same way.", "caveats": ["In a magnetic alloy or element, r²SCANh has several states of the d orbitals, and one of lower symmetry may lie below this one. In our tests in HSE06 one did in four of eight such metals, by 0.04 to 0.21 eV per atom. Opposed spins can themselves lower the symmetry and reach such a state, so the difference between the two orders may be off by as much.", "The hcp Co that was compared keeps the crystal's symmetry. In our tests in HSE06, a state of its d orbitals with lower symmetry lay up to 0.11 eV per atom below that, though still above fcc Co."]}, "notes": ["In a magnetic alloy or element, r²SCANh has several states of the d orbitals, and one of lower symmetry may lie below this one. In our tests in HSE06 one did in four of eight such metals, by 0.04 to 0.21 eV per atom. Opposed spins can themselves lower the symmetry and reach such a state, so the difference between the two orders may be off by as much.", "r²SCANh began from r²SCAN's result, and ran on a coarser k-mesh. Its energy is corrected to the usual mesh by the change that r²SCAN shows between the two, which in a metal leaves it uncertain by 5 to 20 meV per atom.", "The hcp Co that was compared keeps the crystal's symmetry. In our tests in HSE06, a state of its d orbitals with lower symmetry lay up to 0.11 eV per atom below that, though still above fcc Co."], "structure": {"cell": {"a": 5.577}, "sites": [["Co", "8c", 0.25, 0.25, 0.25], ["Mn", "4a", 0, 0, 0], ["Si", "4b", 0.5, 0.5, 0.5]], "relaxed_in": "r²SCANh", "starting_structure": "a calculated one from the Materials Project", "before_relaxation": {"space_group": "Fm-3m", "cell": {"a": 5.585}, "sites": [["Co", "8c", 0.25, 0.25, 0.25], ["Mn", "4a", 0, 0, 0], ["Si", "4b", 0.5, 0.5, 0.5]]}}, "values": {"volume_Å3_per_atom": 10.84, "density_g_per_cm3": 7.69, "formation_energy_eV_per_atom": -0.419, "band_gap_eV": 0.0, "magnetic_order": "ferromagnetic", "net_spin_moment_μB_per_formula_unit": 5.0, "largest_atomic_spin_moment_μB": 3.24}, "notes_on_the_results": {"notes": ["Relaxed Co₂MnSi: space group Fm-3m, 4 atoms in the primitive cell, 10.84 Å³ per atom, 7.69 g/cm³", "Neighbours: Co has 4 Mn at 2.41 Å, 4 Si at 2.41 Å and 6 Co at 2.79 Å. Mn has 8 Co at 2.41 Å and 6 Si at 2.79 Å. Si has 8 Co at 2.41 Å and 6 Mn at 2.79 Å. The shortest Mn–Mn distance is 3.94 Å and Si–Si 3.94 Å.", "Formation energy: −0.419 eV per atom, from ferromagnetic fcc Co (space group Fm-3m; r²SCANh puts this form 136 meV per atom lower than hcp Co), antiferromagnetic δ-Mn (space group Im-3m, not its usual form) and Si (space group Fd-3m).", "Magnetism: ferromagnetic, with a net moment of 5.00 μB per formula unit (μ₀M = 1.344 T). The moments within atomic spheres, whose radii are about 0.4 of each atom's shortest bond and so grow with it, are Co 1.09, Mn 3.24, Si −0.10 μB. r²SCAN searched the magnetic orders from eight collinear starts, and its best with opposed spins was then relaxed in r²SCANh too. In r²SCANh that lies 129 meV per Co or Mn atom above parallel spins, give or take 27 on these k-meshes. In r²SCAN itself, the best order with opposed spins lies 182 meV per Co or Mn atom above parallel spins.", "r²SCAN had relaxed the crystal to 10.88 Å³ per atom.", "Band gap (r²SCANh): none, so it is a metal."]}, "run_times": {"this_calculation": ["r²SCAN single point, 11 runs (spin-polarised): from 3 s (4 atoms, 6×6×6 k-mesh) to 57 s (16 atoms, 256 k-points, light settings) on 4 vCPUs, summing to 3.0 min.", "r²SCAN single point (8 atoms, 1,323 k-points, spin-polarised): 3 s on one H100 GPU.", "r²SCAN single point (8 atoms, 1,323 k-points, spin-polarised): 7 s on 16 vCPUs (AMD EPYC).", "r²SCAN relaxation, 3 runs (spin-polarised): from 8 s (4 atoms, 1,024 k-points, 5 steps) to 31 s (8 atoms, 490 k-points, 11 steps) on 4 vCPUs, summing to 52 s.", "r²SCAN relaxation, 2 runs (spin-polarised): 6 s (4 atoms, 17×17×17 k-mesh, 4 steps) and 6 s (8 atoms, 500 k-points, 6 steps) on 16 vCPUs (AMD EPYC).", "r²SCAN single point, 3 runs (spin-polarised, light settings): from 11 s (4 atoms, 9×9×9 k-mesh) to 76 s (8 atoms, 512 k-points) on 4 vCPUs, summing to 2.1 min.", "r²SCANh single point, 6 runs (spin-polarised): from 24 s (4 atoms, 8×8×8 k-mesh) to 80 s (8 atoms, 256 k-points) on 16 vCPUs (AMD EPYC), summing to 4.5 min.", "r²SCANh relaxation, 2 runs (spin-polarised): 79 s (4 atoms, 8×8×8 k-mesh, 4 steps) and 6.3 min (8 atoms, 256 k-points, 5 steps) on 16 vCPUs (AMD EPYC).", "Together these used 3.7 vCPU-hours and 3 s of an H100."]}}